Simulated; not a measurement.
{"formula": "RbLaW2O8", "space_group": "C2/m", "property": "point defect", "of": {"defect": "Nb on W's site", "site": ["W", "4h", 0, 0.3369, 0.5]}, "method": {"name": "r²SCAN supercell at one k-point, searched from several starting structures in PBEsol, relaxed in VASP, given its energies by single points in our DFT code, corrected for its size, and set against HSE06's band edges", "program": "VASP 6.6.1 for the supercells' structures, with our DFT code for their energies, our DFT code for the band edges and the permittivity, and pydefect 0.10.1 for the correction", "known_error": "Twenty-four acceptors' levels were 0.26 eV from measured ones on average, and mostly too deep, and localised holes were up to 0.8 eV too deep; formation energies were 0.5 eV off for Schottky and Frenkel pairs, nearly all in halides, and a like calculation of neutral oxygen vacancies was 0.8 eV off. All those tests but the oxygen vacancies' had VASP's energies for the supercells, and not our DFT code's. The cells weren't relaxed again in our DFT code, which would usually change the energies only slightly. A capture's relaxation and emission peak are more sensitive to that."}, "notes": ["The remaining notes are on the crystal's structure and ground state.", "In a wide-gap oxide of Ti, V, Nb, Ta, Mo or W, the gap in r²SCAN is typically 0 to 15% below the measured edge of absorption, by our tests."], "caution": "Some of these results are doubtful; see the notes after them.", "values": {"host_band_gap_eV": 5.2, "stable_charges": null, "transition_levels": [{"charges": "+2/+1", "above_valence_band_eV": null, "below_conduction_band_eV": null}, {"charges": "+1/0", "above_valence_band_eV": null, "below_conduction_band_eV": null}, {"charges": "0/-1", "above_valence_band_eV": 1.27, "below_conduction_band_eV": 3.93, "kind": "hole localised at the defect"}], "formation_energy_with_fermi_level_at_valence_band_top_eV": {"+2": 0.06, "+1": null, "0": 1.75, "-1": 3.02}, "formation_energy_with_fermi_level_in_mid_gap_eV": 0.42, "growth_for_these_energies": {"favours_the_defect": "most", "chemical_potentials_from_elements_at_0_K_eV": {"Nb": -7.66, "W": -6.54}, "in_equilibrium_with": ["O₂ gas at 1000 K and 1 bar", "solid LaNbO₄ from the Materials Project", "solid Rb₂WO₄ from the Materials Project", "solid Rb₂LaNb₅O₁₅ from the Materials Project"]}, "unpaired_electrons": {"+2": 1, "+1": 0, "0": 1, "-1": 0}, "capture_of_a_carrier": {"charge_before": 0, "captures": "electron", "zero_phonon_line_eV": 3.93, "relaxation_energy_eV": 1.19, "mean_phonon_energy_meV": 52, "huang_rhys_factor": 22.9, "classical_barrier_to_nonradiative_capture_eV": 1.58, "emission_peak_if_radiative_eV": 2.74, "emission_width_at_300_K_eV": 0.67}}, "structure": {"cell": {"a": 10.39, "b": 10.941, "c": 7.682, "beta": 126.03}, "sites": [["Rb", "4i", 0.1853, 0, 0.5322], ["La", "4g", 0, 0.1973, 0], ["W", "4h", 0, 0.3369, 0.5], ["W", "4i", 0.3024, 0, 0.0672], ["O", "4i", 0.0836, 0, 0.9084], ["O", "4i", 0.4859, 0, 0.6547], ["O", "8j", 0.0438, 0.2389, 0.3571], ["O", "8j", 0.1667, 0.3745, 0.0519], ["O", "8j", 0.2154, 0.3743, 0.7307]], "relaxed_in": "r²SCAN", "starting_structure": "a measured one from the Crystallography Open Database"}, "ground_state": {"method": "r²SCAN", "program": "our DFT code", "energy_above_hull_meV_per_atom": 0, "magnetic_order": "none"}, "notes_on_the_results": {"notes": ["Charges from +3 to −1 were calculated, in a supercell of 96 atoms whose images lie 10.9 Å apart. There, at one mean-value k-point, away from Γ, VASP relaxed 18 defect structures with PBEsol, and then, with r²SCAN, the best at each charge that the defect held. A relaxation stops, often at its first step in the second functional, once it is predicted to gain under 4 meV more in the first or 8 meV in the second, and that gain is counted. One that runs out of steps may have up to 50 meV left. The size correction (after Kumagai and Oba) uses a static permittivity of 12.3 to 14.2 by axis. Of two sites it is on the one that is lowest at a charge of −1, by 0.16 eV in PBEsol. Its other charges were started only there, and on another site its levels may differ.", "Aligned by the mean electrostatic potential, HSE06's valence-band top lies 0.72 eV below r²SCAN's, and its conduction-band bottom 0.46 eV above r²SCAN's, whose gap is 4.01 eV with the supercell's settings. These values leave out spin–orbit coupling, which narrows the ground state's gap by 0.08 eV. Unless it is said below, a deep level stays put while those edges move, so its depth changes by that edge's shift.", "The formation energies and levels are from single points in our DFT code with r²SCAN, at the same k-point, on the structures that VASP relaxed: the perfect cell's and the defect's at charges of +3, +2, +1, 0 and −1, and also as the trapped hole distorts it. The elements' energies are our DFT code's too, as the chemical potentials are. The structures, the spins, the orbitals that decide which states count and the relaxation that follows a capture are VASP's. So are r²SCAN's own gap and band edges above, and the energy by which the perfect crystal traps a carrier, which therefore compares only roughly with the energies here.", "The charges' crossing (+2/−1) lies 0.99 eV above the valence-band top. At the level (0/−1) the hole is localised on a single O (one with 1 La, 1 Nb, 1 Rb and 1 W neighbours). Its energy is taken from the orbital that it empties, in the distorted cell with that orbital filled, since r²SCAN would spread it out, and moves with the valence-band top from r²SCAN to HSE06.", "At a charge of −1, it has 4 O at 1.85 to 2.02 Å, where W had 4 O at 1.77 to 1.91 Å. At a charge of +2, with one unpaired electron and 88% of the atoms' spin on two O, it has 6 O at 1.90 to 2.19 Å, where W had 4 O at 1.77 to 1.91 Å, and lies 0.4 Å off the site, and one O atom has moved 1.9 Å off its site, and two O have formed a bond of 1.35 Å. At a charge of 0 the defect has the localised hole. 72% of its orbital is on one O, with 13% in all on two more O nearby. The first O's bond to Nb, of 2.01 Å, lengthens by 0.14 Å, its bond to W, of 2.10 Å, lengthens by 0.11 Å, its bond to La, of 2.43 Å, lengthens by 0.12 Å, and its bond to Rb, of 3.08 Å, lengthens by 0.05 Å.", "At a charge of 0 the defect can capture an electron from the conduction-band bottom, which frees 3.93 eV. The atoms then move, by 3.3 amu^½ Å in mass-weighted distance, and give 1.19 eV to phonons, so the emission peaks at 2.74 eV. Of that relaxation, 0.33 eV is the correction for the cell's size, mostly for the ions' polarisation beyond it. The motion and its forces are only those within the cell. By the forces that set off that motion, the phonons' mean energy is 52 meV, and so the Huang–Rhys factor is 23. That makes the band 0.58 eV wide at half its height in the cold, and 0.67 eV at 300 K. The two states' parabolas cross 1.6 eV up, which is the classical barrier to capture without light. Any error in HSE06's gap passes into these energies. Stiff modes rule the phonons' mean energy, so the Huang–Rhys factor is a lower bound. This isn't the light of a transition within Nb's own d or f shells, which wasn't calculated. The electron is taken from its band's edge, though by this method it first traps itself in this crystal, by 0.73 eV, which would lower the zero-phonon line by as much. In our tests in GaN, this method's emission peaks were 0.15 to 0.9 eV too low.", "Where Nb has a partly filled d or f shell, its levels are less sure, since r²SCAN misplaces such a shell. At a charge of +3 a state with two unpaired electrons lay lowest in PBEsol, but had some of its charge in a band. So the one that was kept, with no unpaired electrons, may be an excited state, and that charge more stable than it seems.", "The closed shell at a charge of +1 came out unstable beside a stable open one, from whose structure it wasn't started. So a lower form or spin of it may have been missed, and its energy and levels aren't settled. By this method a hole also traps itself in the perfect crystal, by 0.74 eV, so no more than the rest of its depth binds it to the defect.", "These numbers aren't settled, and are only for information. The charges that came out stable are +2, 0 and −1. With the Fermi level at the valence-band top, the formation energy came out at 1.09 eV at a charge of +1. Counted from the valence-band top, the runs put the level (+2/0) at 0.84 eV.", "O₂ is taken as no richer than at 1000 K and 1 bar, and all else is at 0 K. With the Fermi level less than 2.18 eV below the conduction-band bottom its energy is below zero, so it would form until it had pushed the Fermi level back.", "Its structure at a charge of +1 isn't described here, and may differ by bonds that are broken or made. Each charge's spin was chosen at a k-point that splits degenerate levels, and in PBEsol unless another came close there, so a higher one may be the true one. Only the nearest neighbours are listed, so longer bonds may be left out. In such a compound of W, HSE06's gap may be too wide as well as too narrow, and the levels' depths err with it. The edges' error also passes into the formation energies of charged states, and of those with a shallow or localised carrier.", "Another form of this crystal is 2 meV per atom lower, so this one may be unstable to a distortion that this supercell can't hold."]}, "run_times": {"this_property": ["Our DFT code, r²SCAN single point (24 atoms, 3×3×3 k-mesh): 12 s on 4 vCPUs (Intel Xeon 6975P-C).", "Our DFT code, HSE06 single point with band energies (24 atoms, 16 k-points, bands at 4 k-points): 57 s on 16 vCPUs (AMD EPYC).", "Our DFT code, r²SCAN single point with band energies (24 atoms, 60 k-points, bands at 4 k-points): 9 s on 16 vCPUs (Intel Xeon).", "Our DFT code, r²SCAN DFPT Γ-point phonons, permittivity and Born charges with their ground state (24 atoms, 3×3×3 k-mesh, further k-points of its own for the field's response): 6 s on one H100 GPU.", "pydefect, finite-size charge corrections, 30 runs: 2 to 5 s each on 4 vCPUs, summing to 87 s.", "Our DFT code, r²SCAN single point, 7 runs (96 atoms, 1 k-point): from 26 s to 1.7 min (both of those: charged cell) on 4 vCPUs (Intel Xeon), summing to 6.0 min.", "Our DFT code, r²SCAN single point with band energies (24 atoms, 60 k-points, bands at 14 k-points): 27 s on 4 vCPUs (Intel Xeon).", "Its runs, timed or not, include those on the perfect crystal, and any on an element, but not those behind its hull of competing phases."]}}